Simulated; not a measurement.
{"formula": "Bi2Sb2S3", "space_group": "R-3m", "property": "phonon spectrum", "method": {"name": "harmonic phonons by finite displacements in r²SCAN+rVV10", "program": "The DFT code for the forces and phonopy 4.13 for the interpolation, with our own scripts for the force constants and sums", "known_error": "In our tests on crystals that r²SCAN makes metals without moments, the entropy at 298 K was typically 2% from the measured one and at worst 13% too low (13 crystals), the highest optical frequency at Γ, without any longitudinal shift, typically 4% and at worst 14% (14), and the zone's boundary wasn't tested."}, "notes": ["The force constants are from frozen waves at 8 distinct wavevectors, on a superlattice that is at least 16 Å across. The softest waves were calculated again with more k-points.", "The electrons are smeared by 0.15 eV, which weakens any anomaly that comes from the Fermi surface.", "The sums over the modes are given whether or not the crystal survives to each temperature, and leave out anharmonicity, thermal expansion and the electrons' part.", "The k-points can move a metal's low modes far: in our tests a denser mesh raised one by half in one metal, and made a large imaginary one real in another.", "An instability that the Fermi surface causes between the calculated wavevectors could be missed, as could a weak one to a uniform strain.", "The Debye temperature is that of a Debye spectrum with the same mean frequency, and can lie far from the usual one, which rests on the sound waves.", "The dispersion's lines are in the reciprocal axes of the conventional cell, and run from Γ up to the wave that doubles the primitive cell. A point with * is interpolated, which is least sure for the lowest branches, and can make a real mode imaginary.", "Wavevectors q are in the reciprocal axes of the conventional cell.", "The vibrations are calculated without spin–orbit coupling, which can shift them with such heavy atoms.", "The remaining notes are on the crystal's structure and ground state.", "The ground state's two gaps alone don't show whether spin–orbit coupling has inverted the bands."], "caution": "Some of these results are doubtful; see the notes after them.", "values": {"has_imaginary_modes": false, "highest_frequency_cm-1": 251, "optical_frequencies_at_gamma_cm-1": [27, 27, 35, 41, 41, 78, 114, 114, 168, 168, 200, 200, 201, 218, 220, 220, 246, 250], "frequencies_at_zone_boundary_cm-1": {"q = (0, 0, 3/2)": [16, 16, 22, 25, 25, 28, 41, 41, 78, 117, 117, 168, 168, 200, 200, 201, 220, 220, 234, 249, 249], "q = (1/2, 0, 1/2)": [50, 50, 51, 54, 56, 57, 73, 78, 107, 113, 121, 161, 165, 177, 182, 184, 196, 208, 208, 227, 245], "q = (0, 1/2, 1)": [50, 50, 52, 54, 57, 57, 72, 77, 107, 116, 121, 161, 165, 177, 181, 185, 193, 208, 209, 228, 245]}, "dispersion_cm-1": {"(ζ, 0, 0)": {"ζ = 0": [0, 0, 0, 27, 27, 35, 41, 41, 78, 115, 115, 168, 168, 201, 201, 201, 218, 220, 220, 246, 250], "ζ = 3/8*": [42, 48, 49, 50, 54, 57, 75, 84, 99, 120, 131, 148, 161, 164, 179, 181, 207, 210, 213, 236, 250], "ζ = 3/4": [30, 38, 39, 46, 47, 56, 66, 77, 83, 121, 122, 162, 166, 172, 181, 189, 210, 218, 221, 242, 245], "ζ = 9/8*": [24, 25, 27, 32, 42, 44, 46, 55, 75, 123, 153, 166, 168, 171, 192, 192, 213, 218, 231, 243, 250], "ζ = 3/2": [50, 50, 52, 54, 57, 57, 72, 77, 107, 116, 121, 161, 165, 177, 181, 185, 193, 208, 209, 228, 245]}, "(ζ, ζ, 0)": {"ζ = 0": [0, 0, 0, 27, 27, 35, 41, 41, 78, 115, 115, 168, 168, 201, 201, 201, 218, 220, 220, 246, 250], "ζ = 1/6*": [32, 41, 47, 50, 57, 58, 70, 75, 86, 122, 142, 150, 161, 170, 174, 192, 199, 219, 221, 238, 242], "ζ = 1/4": [47, 51, 53, 61, 67, 70, 76, 83, 99, 114, 125, 162, 166, 167, 168, 185, 198, 210, 210, 230, 236], "ζ = 1/3*": [53, 53, 60, 61, 62, 81, 85, 89, 95, 125, 126, 140, 163, 163, 163, 178, 205, 205, 219, 228, 229], "ζ = 1/2": [50, 50, 52, 54, 57, 57, 72, 77, 107, 116, 121, 161, 165, 177, 181, 185, 193, 208, 209, 228, 245]}, "(0, 0, ζ)": {"ζ = 0": [0, 0, 0, 27, 27, 35, 41, 41, 78, 115, 115, 168, 168, 201, 201, 201, 218, 220, 220, 246, 250], "ζ = 3/8*": [6, 6, 7, 27, 27, 35, 41, 41, 78, 115, 115, 168, 168, 200, 200, 201, 220, 220, 220, 246, 250], "ζ = 3/4*": [11, 11, 13, 26, 26, 33, 41, 41, 78, 116, 116, 168, 168, 200, 200, 201, 220, 220, 226, 247, 251], "ζ = 9/8*": [15, 15, 19, 25, 25, 30, 41, 41, 78, 117, 117, 168, 168, 200, 200, 201, 220, 220, 232, 248, 250], "ζ = 3/2": [16, 16, 22, 25, 25, 28, 41, 41, 78, 117, 117, 168, 168, 200, 200, 201, 220, 220, 234, 249, 249]}}, "density_of_states": {"bin_width_cm-1": 20, "percent_of_modes": [0, 5, 20, 10, 6, 3, 7, 3, 15, 8, 11, 6, 5]}, "mean_frequency_cm-1": 131, "mean_frequency_by_element_cm-1": {"Bi": 73, "Sb": 112, "S": 183}, "debye_temperature_of_the_mean_frequency_K": 251, "widest_gap_cm-1": 0, "zero_point_energy_meV_per_atom": 24.4, "vibrational_free_energy_meV_per_atom": {"50 K": 23, "100 K": 16, "200 K": -10, "298 K": -47, "600 K": -206, "1000 K": -477}, "vibrational_entropy_J_per_K_mol_atoms": {"50 K": 7.5, "100 K": 17.5, "200 K": 32.0, "298 K": 41.3, "600 K": 58.4, "1000 K": 71.0}, "isochoric_heat_capacity_J_per_K_mol_atoms": {"50 K": 10.7, "100 K": 18.2, "200 K": 22.8, "298 K": 23.9, "600 K": 24.7, "1000 K": 24.8}, "isochoric_specific_heat_at_298_K_J_per_g_K": 0.221, "mean_on_site_force_constant_N_per_m": {"Bi": 87, "Sb": 114, "S": 68}, "rms_displacement_along_one_axis_at_298_K_Å": {"Bi": 0.112, "Sb": 0.124, "S": 0.115}, "rms_displacement_along_one_axis_at_0_K_Å": {"Bi": 0.037, "Sb": 0.043, "S": 0.058}, "rms_displacement_by_axis_at_298_K_Å": {"Bi": {"c": 0.123, "perpendicular to c": 0.106}, "Sb": {"c": 0.149, "perpendicular to c": 0.109}, "S": {"c": 0.117, "perpendicular to c": 0.114}}}, "structure": {"cell": {"a": 4.106, "c": 39.88}, "sites": [["Bi", "6c", 0, 0, 0.2882], ["Sb", "6c", 0, 0, 0.1467], ["S", "3a", 0, 0, 0], ["S", "6c", 0, 0, 0.4135]], "relaxed_in": "r²SCAN+rVV10", "starting_structure": "a calculated one, made by putting other elements into a structure from the Materials Project or the Crystallography Open Database and relaxing it with the learned potential PET-OMat"}, "ground_state": {"method": "r²SCAN+rVV10", "program": "dft", "energy_above_hull_meV_per_atom": 36, "magnetic_order": "none"}, "notes_on_the_results": {"notes": ["The zone's boundary is listed only where a wave doubles the cell. The softest mode there has 87% of its kinetic energy on Bi and 13% on S, and moves the atoms mostly perpendicular to c. Bi moves furthest.", "The spectrum has no gap wider than 6 cm⁻¹.", "It's calculated as a metal, without LO–TO splitting, so if the real crystal has a gap, the top of each band of modes may be too low.", "The remaining notes are on the crystal's structure and ground state.", "The crystal's relaxation moved far from the starting structure.", "The ground state's bands, in r²SCAN+rVV10, touch or overlap only slightly, and that functional can close a real gap."]}, "run_times": {"this_property": ["r²SCAN+rVV10 single point, 60 runs: from 11 s (7 atoms, 1,568 k-points) to 2.9 min (28 atoms, 200 k-points) on 16 vCPUs, summing to 87 min.", "phonopy, phonon spectrum and thermal properties from given force constants (7 atoms): 2 s on 4 vCPUs (AMD EPYC).", "phonopy, phonon density of states from given force constants (7 atoms): 1 s on 4 vCPUs (AMD EPYC).", "phonopy, phonon dispersion from given force constants (7 atoms): 2 s on 4 vCPUs (AMD EPYC).", "Together these used 23 vCPU-hours."]}}